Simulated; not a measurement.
{"formula": "CsZnNpTe3", "space_group": "Cmcm", "property": "magnetic ground state among collinear orders", "method": {"name": "r²SCAN+rVV10", "program": "dft", "known_error": "On compounds of Ce, Yb and the actinides in our tests, it told rightly whether a magnet has a net moment or is an antiferromagnet in 29 of 41, and gave moments to 30 of 43 that have no magnetic order."}, "notes": ["The moments are spins alone, and a site's is that within a sphere whose radius is about 0.4 of its atom's shortest bond.", "The values with spin–orbit coupling rest on a further run, with no atom moved and the spins started along c. All the others leave it out. A small change in an actinide's spin doesn't show that the coupling matters little.", "A partly filled 5f shell has several states in r²SCAN, and a calculation can end in one that is up to 0.1 eV per atom above the lowest, with another gap and another ranking of the magnetic orders.", "The moments on neptunium are the spins alone, without the orbital moment, which opposes the spin and is usually as large or larger. The real moments on neptunium, and their order, may be quite different, or they may vanish.", "With moments on an open 5f shell, the gap in r²SCAN+rVV10 was typically one to two thirds of HSE06's in our tests, both without spin–orbit coupling, which may narrow them.", "With spin–orbit coupling a gap in r²SCAN+rVV10 is usually too narrow, so it needn't be nearer the real one than the gap without."], "caution": "Some of these results are doubtful; see the notes after them.", "values": {"magnetic_order": "ferromagnetic", "kind_of_order_is_decided_in_this_method": false, "net_moment_μB_per_formula_unit": 4.0, "magnetisation_T": 0.21, "site_moments_μB": {"Np": 3.83}, "with_spin_orbit": {"sizes_of_spin_moments_μB": {"Np": 3.7}, "net_spin_moment_μB_per_formula_unit": 3.88}, "without_it_on_the_same_k_points": {"sizes_of_spin_moments_μB": {"Np": 3.83}, "net_spin_moment_μB_per_formula_unit": 4.0}, "list_of_orders": [{"order": "spins opposed in none of the Np–Np pairs at 4.48 Å, none at 5.95 Å and all at 8.63 Å", "energy_meV_per_magnetic_atom": -0.3}, {"order": "parallel spins", "energy_meV_per_magnetic_atom": 0}, {"order": "spins opposed in none of the Np–Np pairs at 4.48 Å, half at 5.95 Å and all at 8.63 Å", "energy_meV_per_magnetic_atom": 2.3}, {"order": "spins opposed in none of the Np–Np pairs at 4.48 Å, half at 5.95 Å and none at 8.63 Å", "energy_meV_per_magnetic_atom": 2.4}, {"order": "spins opposed in none of the Np–Np pairs at 4.48 Å, all at 5.95 Å and all at 8.63 Å", "energy_meV_per_magnetic_atom": 2.6}]}, "structure": {"cell": {"a": 4.477, "b": 16.66, "c": 11.892}, "sites": [["Cs", "4c", 0, 0.2571, 0.25], ["Zn", "4c", 0, 0.541, 0.25], ["Np", "4a", 0, 0, 0], ["Te", "4c", 0, 0.9418, 0.25], ["Te", "8f", 0, 0.3744, 0.5626]], "relaxed_in": "r²SCAN+rVV10", "starting_structure": "a calculated one from the Alexandria database"}, "ground_state": {"method": "r²SCAN+rVV10", "program": "dft", "energy_above_hull_meV_per_atom": 0}, "notes_on_the_results": {"notes": ["By their coarse meshes of k-points, the list's energies can be several meV off.", "The magnetic order is undecided, since the lowest states are too close to rank with confidence. One of them has opposed spins and no net moment, and the values are for another. The pairs that Te bridges at over 140° are Np–Te–Np at 5.95 Å (144°).", "This is the lowest state found from ten collinear starts. The list's distances and energies, per Np, are from rougher runs with fewer k-points, on the structure relaxed from parallel spins. With the full k-points, and relaxed only where that promised a gain, the best other state lies within 0.1 meV per Np of it. In the rougher runs, an opposed order at +3.3 meV per Np has a gap in r²SCAN+rVV10 that is 0.47 eV wider than parallel spins'. The list leaves out further states, from +3.3 up.", "A run with spin–orbit coupling can settle in several states, so it was started both afresh and from the saved density of a run without the coupling. The start from the density gives the values with the coupling, since it ended 199 meV per Np atom below the fresh start, which had a gap of 0.13 eV. These starts can't rule out a still lower state. Each run that read the density was on the DFT code, and its time includes a repeat of the run that saved it."]}}